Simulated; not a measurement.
{"material": "amorphous ZrO₂", "defect": "Ca in place of Zr", "method": "These results are calculated by density functional theory, in the hybrid HSE06 unless a key names another functional. The film is modelled by 6 periodic cells, with no surface, which were chosen from 12 for a low energy and a wide gap. First the learned potential PET-MAD-S 1.6 quenched them from the melt at about 70 K/ps, with springs to keep hot anions from pairing. r²SCAN then aged each by keeping whichever of over 100 local disturbances lowered it, and r²SCAN+rVV10 relaxed it to zero stress. Plain r²SCAN then relaxed its atoms once more. Each site is a random Zr atom of a cell. The film only relaxes about the defect, and isn't melted or annealed with it, so an impurity that was there during growth may be bonded otherwise. Our plane-wave PAW DFT code relaxed each charge at fixed volume and spin, first in r²SCAN (500 eV) from distorted starts and from the neighbouring charges' structures, and then in HSE06 (450 eV) from the best of those, at Γ. Spin–orbit coupling and zero-point motion are left out. Charged cells have Kumagai and Oba's correction, and vertical levels that of Gake et al., both in our own code, with the film's dielectric constants from perturbation theory in r²SCAN, at Γ in one to three of its cells.", "known_error": "In our tests, mostly on vacancies, H and main-group guests in oxides and nitrides, a site's thermodynamic level in HSE06 moved by 0.05 eV in VASP at the same structures (root mean square), by 0.2 in a cell four times as large, and by 0.2 with 60% more starts, which moved a mean of six sites by 0.1. Most hardly moved, and a few by 1 eV or more. Those starts moved HSE06's vertical levels by 0.4 eV, and formation energies in both HSE06 and r²SCAN by 0.2, apart from two sites in Si₃N₄. Where we compared them, HSE06's gaps of such cells lay from about 1.5 eV under measured ones (SiO₂ and AlN) to about 1 over (Nb₂O₅), so whether a level near an edge is in a real film's gap isn't settled.", "check_against_measurements": "In HSE06, eleven vertical levels in amorphous oxides were 0.9 eV from measured absorption, photoemission and detrapping energies (root mean square), which misses our bar of 0.6, though an absorption also has the attraction that these leave out. The error in a change was 1.2 eV, against 2.1 for predicting none. HSE06's thermodynamic levels in two silicate glasses failed against redox potentials in melts: under 80% of pairs were in order, and changes were worse than predicting none. A melt compensates each charge and these cells don't, and the errors follow the defect's charge, by about 1 eV for each unit.", "definitions": "A level is the Fermi level at which two relaxed charges are equal in energy, whatever barrier lies between them. A vertical level keeps the atoms of its first charge, and has no attraction between electron and hole. Each method's edges are its own highest filled and lowest empty levels of the same cell with nothing added. They can be tail states, and they and the film's own traps can lie on the miscoordinated atoms that a fast quench leaves. U is the level at which a charge gains an electron less that at which it loses one. It is given only at sites where every carrier is on or beside the defect, and the spin on the Ca changes in both steps with no bond between anions made or broken, so its mean needn't be the difference of the mean levels. A carrier counts as spread if under about half of it lies in a sphere of 15 atoms' volume. So small a cell can't hold a shallow, hydrogen-like state. A state with no unpaired electron is spin-restricted. Each method has its own state of each charge, which is the lowest that it found, except that one with a spread carrier has to be 0.7 eV lower to count, and one with a carrier trapped elsewhere 0.5 eV. Charges that weren't tried can be lower, as the film itself can trap further carriers. A bond is any contact within 0.45 Å of the covalent radii's sum that no third atom bridges at over 80°. Formation energies have the Fermi level at the method's own valence edge, and exchange atoms with fcc Ca and ω-Zr. They leave out what the glass itself gained, where undoing the defect shows a gain. If the Ca held all the change, its formal valence would be the charge plus 4. An atom's spin or share is that in its Voronoi cell.", "charges_tried": ["0", "−1", "−2"], "site": "6 of 6", "place_angstrom": [5.31, 10.55, 5.5], "bonds_of_the_Zr_that_was_there_in_r2scan": "O at 2.05, O at 2.09, O at 2.10, O at 2.12, O at 2.17, O at 2.32, O at 2.43 Å", "the_host_cells_atoms_by_number_of_bonds_in_r2scan": {"O": {"2": 3, "3": 46, "4": 23}, "Zr": {"5": 1, "6": 15, "7": 19, "8": 1}}, "structure_before_relaxing_made_from_the_r2scan_host": {"lattice_angstrom": [[10.994, 0.081, 0.074], [0.081, 10.905, 0.126], [0.074, 0.126, 11.398]], "positions_angstrom": {"O1": [4.86, 6.27, 2.72], "O2": [1.33, 9.78, 9.16], "O3": [1.56, 4.63, 2.19], "O4": [8.63, 9.08, 5.44], "O5": [1.15, 8.59, 0.86], "O6": [3.17, 3.55, 7.18], "O7": [1.29, 1.63, 1.76], "O8": [3.25, 0.79, 4.55], "O9": [8.78, 1.88, 11.35], "O10": [1.94, 6.89, 8.3], "O11": [4.23, 0.2, 7.14], "O12": [4.74, 4.0, 4.58], "O13": [1.36, 8.25, 5.72], "O14": [10.68, 7.02, 3.38], "O15": [9.12, 9.49, 0.29], "O16": [6.85, 5.17, 5.95], "O17": [9.93, 2.84, 2.06], "O18": [4.96, 5.86, 8.53], "O19": [7.55, 9.6, 9.31], "O20": [2.74, 5.62, 5.71], "O21": [7.05, 10.8, 6.62], "O22": [7.15, 7.21, 10.56], "O23": [6.08, 8.7, 4.34], "O24": [2.41, 1.27, 8.63], "O25": [8.53, 10.79, 3.04], "O26": [8.61, 3.41, 7.22], "O27": [5.68, 0.13, 3.44], "O28": [7.58, 5.42, 1.07], "O29": [0.25, 1.06, 4.26], "O30": [7.29, 3.99, 10.38], "O31": [9.87, 10.48, 9.27], "O32": [3.7, 9.11, 5.3], "O33": [3.99, 8.4, 8.26], "O34": [10.1, 6.32, 1.08], "O35": [4.88, 6.81, 5.82], "O36": [9.74, 4.17, 11.08], "O37": [2.22, 6.03, 0.09], "O38": [5.79, 3.35, 7.77], "O39": [5.4, 1.76, 5.48], "O40": [8.26, 4.4, 3.23], "O41": [3.13, 10.69, 11.05], "O42": [10.56, 3.95, 4.82], "O43": [4.65, 7.76, 10.76], "O44": [3.84, 3.52, 2.21], "O45": [0.65, 4.57, 8.17], "O46": [1.56, 3.14, 10.99], "O47": [7.77, 1.54, 8.84], "O48": [0.28, 0.12, 0.01], "O49": [0.97, 2.34, 6.91], "O50": [8.19, 2.13, 5.07], "O51": [9.76, 0.25, 6.69], "O52": [10.43, 7.45, 10.1], "O53": [6.68, 10.76, 0.66], "O54": [9.17, 5.47, 8.89], "O55": [4.88, 5.27, 11.4], "O56": [10.93, 6.08, 6.26], "O57": [7.51, 7.74, 2.2], "O58": [3.2, 4.48, 9.71], "O59": [2.13, 3.36, 4.54], "O60": [9.99, 8.19, 7.39], "O61": [2.49, 6.91, 3.2], "O62": [8.65, 6.5, 4.8], "O63": [4.62, 2.54, 10.69], "O64": [10.85, 9.64, 4.29], "O65": [10.77, 2.22, 9.39], "O66": [2.59, 9.57, 2.97], "O67": [6.43, 2.47, 2.07], "O68": [5.2, 10.3, 9.78], "O69": [3.85, 0.82, 1.68], "O70": [1.78, 10.8, 6.7], "O71": [5.13, 8.7, 1.71], "O72": [6.96, 8.06, 7.41], "Zr73": [1.81, 3.17, 8.94], "Zr74": [4.86, 4.76, 6.45], "Zr75": [8.81, 6.31, 2.68], "Zr76": [0.59, 2.77, 3.28], "Zr77": [10.78, 2.15, 0.3], "Zr78": [8.27, 11.0, 10.63], "Zr79": [2.06, 10.68, 1.35], "Zr80": [8.59, 9.63, 7.56], "Zr81": [4.85, 0.69, 11.36], "Zr82": [5.99, 8.37, 9.26], "Zr83": [1.09, 4.3, 6.12], "Zr84": [8.92, 3.3, 9.26], "Zr85": [1.01, 6.73, 1.73], "Zr86": [2.97, 1.64, 6.38], "Zr87": [1.74, 10.13, 4.79], "Zr88": [10.83, 6.56, 8.28], "Zr89": [9.38, 0.24, 4.6], "Zr90": [4.16, 8.17, 3.35], "Zr91": [8.58, 4.17, 5.24], "Zr92": [4.9, 2.08, 3.3], "Zr93": [6.91, 7.29, 5.61], "Zr94": [7.09, 1.93, 6.89], "Zr95": [8.93, 6.11, 10.81], "Zr96": [6.99, 9.75, 2.47], "Zr97": [0.28, 0.51, 7.99], "Zr98": [10.95, 9.33, 10.79], "Zr99": [10.35, 7.87, 5.25], "Zr100": [8.01, 3.36, 1.32], "Zr101": [3.33, 10.3, 8.94], "Zr102": [2.94, 4.11, 0.49], "Zr103": [3.01, 7.53, 6.56], "Zr104": [3.26, 4.99, 3.58], "Zr105": [5.44, 4.09, 9.67], "Zr106": [3.37, 6.56, 9.74], "Zr107": [5.81, 6.78, 0.9], "Ca108": [5.31, 10.55, 5.5]}}, "gap_in_hse06_ev": 5.24, "gap_in_r2scan_ev": 4.07, "levels": [{"charges": "0/−1", "above_valence_edge_in_hse06_ev": 1.93, "below_conduction_edge_in_hse06_ev": 3.3, "above_valence_edge_in_r2scan_ev": 0.98, "notes_on_hse06": ["Here the spin changes on the atoms beside the Ca, and hardly on the Ca itself."]}, {"charges": "−1/−2", "above_valence_edge_in_hse06_ev": 1.33, "below_conduction_edge_in_hse06_ev": 3.91, "above_valence_edge_in_r2scan_ev": 0.63, "notes_on_hse06": ["Here the spin changes on the atoms beside the Ca, and hardly on the Ca itself."]}, {"charges": "0/−2", "above_valence_edge_in_hse06_ev": 1.63, "below_conduction_edge_in_hse06_ev": 3.61, "above_valence_edge_in_r2scan_ev": 0.8}], "vertical_levels": [{"from_charge": "−1", "to_charge": "−2", "above_valence_edge_in_hse06_ev": 3.0, "below_conduction_edge_in_hse06_ev": 2.24}, {"from_charge": "−2", "to_charge": "−1", "above_valence_edge_in_hse06_ev": 0.11, "below_conduction_edge_in_hse06_ev": 5.12}], "states_in_hse06": [{"charge": "0", "unpaired_electrons": 0, "carriers": "on or beside the defect", "lowest_of_the_charges_tried_at_fermi_levels": "below 1.63 eV", "formation_energy_in_r2scan_ev": 4.95, "bonds_of_the_added_Ca": "O at 2.23, O at 2.30, O at 2.33, O at 2.34, O at 2.34, O at 2.38 Å", "new_bonds_between_anions": ["O11–O39 at 1.46 Å"], "other_minima": [{"uncorrected_energy_over_this_in_hse06_ev": -0.09, "unpaired_electrons": 0, "carriers": "some trapped elsewhere in the film"}, {"uncorrected_energy_over_this_in_hse06_ev": 0.19, "unpaired_electrons": 0}, {"uncorrected_energy_over_this_in_hse06_ev": 1.05, "unpaired_electrons": 2, "carriers": "some trapped elsewhere in the film"}], "unpaired_electrons_tried_in_either_method": [0, 2], "starts": {"HSE06": 4, "r²SCAN": 14}, "largest_force_ev_per_angstrom": 0.016, "relaxed_positions_of_atoms_that_moved_over_0.15_angstrom": {"O8": [3.11, 0.91, 4.46], "O11": [4.8, 0.88, 7.05], "O12": [4.7, 3.85, 4.62], "O21": [7.56, 11.0, 6.53], "O23": [6.13, 8.49, 4.18], "O29": [0.12, 1.05, 4.36], "O32": [3.64, 9.01, 5.2], "O33": [4.0, 8.49, 8.13], "O39": [5.23, 1.7, 5.92], "O51": [10.09, -0.01, 6.68], "O57": [7.51, 7.75, 2.04], "O60": [9.89, 8.06, 7.4], "O63": [4.77, 2.49, 10.57], "O68": [5.14, 10.37, 9.58], "O69": [3.82, 0.84, 1.53], "O70": [2.15, 10.75, 6.83], "O72": [6.87, 8.25, 7.32], "Zr76": [0.52, 2.66, 3.37], "Zr81": [4.84, 0.64, 11.18], "Zr89": [9.24, 0.15, 4.72], "Zr92": [4.78, 1.88, 3.06], "Zr94": [7.16, 2.01, 7.01], "Ca108": [5.55, 10.29, 5.56]}}, {"charge": "−1", "unpaired_electrons": 1, "carriers": "on or beside the defect", "formation_energy_in_r2scan_ev": 5.93, "correction_included_in_hse06_ev": 0.15, "bonds_of_the_added_Ca": "O at 2.25, O at 2.25, O at 2.28, O at 2.31, O at 2.38, O at 2.64 Å", "atoms_with_most_spin": [{"atom": "O39", "spin": 0.69, "from_the_added_atom_angstrom": 2.6, "bonds": "Zr at 2.29, Zr at 2.39, Zr at 2.42, Ca at 2.64 Å"}, {"atom": "O12", "spin": 0.27, "from_the_added_atom_angstrom": 4.7, "bonds": "Zr at 2.07, Zr at 2.10, Zr at 2.46 Å"}], "other_minima": [{"uncorrected_energy_over_this_in_hse06_ev": 0.12, "unpaired_electrons": 1}, {"uncorrected_energy_over_this_in_hse06_ev": 0.46, "unpaired_electrons": 1}], "unpaired_electrons_tried_in_either_method": [1], "starts": {"HSE06": 3, "r²SCAN": 13}, "largest_force_ev_per_angstrom": 0.022, "relaxed_positions_of_atoms_that_moved_over_0.15_angstrom": {"O8": [3.05, 0.89, 4.49], "O11": [4.35, 0.38, 7.25], "O21": [7.4, 11.01, 6.57], "O23": [6.08, 8.48, 4.21], "O29": [0.1, 1.06, 4.31], "O32": [3.59, 8.99, 5.21], "O39": [5.24, 2.02, 5.47], "O51": [9.97, 0.08, 6.68], "O60": [9.87, 8.08, 7.4], "O63": [4.74, 2.43, 10.6], "O70": [1.93, 10.76, 6.76], "O72": [6.85, 8.24, 7.34], "Zr89": [9.24, 0.19, 4.69], "Zr92": [4.83, 1.92, 3.21], "Ca108": [5.45, 10.29, 5.64]}}, {"charge": "−2", "unpaired_electrons": 0, "lowest_of_the_charges_tried_at_fermi_levels": "above 1.63 eV", "formation_energy_in_r2scan_ev": 6.56, "correction_included_in_hse06_ev": 0.42, "bonds_of_the_added_Ca": "O at 2.26, O at 2.27, O at 2.30, O at 2.34, O at 2.38, O at 2.40 Å", "unpaired_electrons_tried_in_either_method": [0], "starts": {"HSE06": 2, "r²SCAN": 8}, "largest_force_ev_per_angstrom": 0.009, "relaxed_positions_of_atoms_that_moved_over_0.15_angstrom": {"O8": [3.04, 0.95, 4.53], "O11": [4.4, 0.28, 7.37], "O21": [7.52, 10.98, 6.52], "O23": [6.09, 8.49, 4.21], "O29": [0.1, 1.05, 4.32], "O32": [3.6, 9.02, 5.22], "O51": [10.05, 0.01, 6.67], "O59": [2.04, 3.51, 4.43], "O60": [9.89, 8.06, 7.39], "O63": [4.75, 2.44, 10.64], "O70": [2.0, 10.74, 6.8], "O72": [6.87, 8.23, 7.36], "Zr86": [3.2, 1.57, 6.44], "Zr89": [9.23, 0.18, 4.72], "Ca108": [5.5, 10.33, 5.64]}}]}